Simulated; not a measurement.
{"formula": "Ca2SiS4", "space_group": "P2_1", "property": "relaxed structure and formation energy", "method": {"name": "r²SCAN", "program": "dft", "known_error": "On compounds other than oxides and halides in our tests, it missed measured formation enthalpies by 0.06 eV per atom and volumes by 1.6% on average. Its competing phases and elements may have used any of our builds. Put on one zero, their energies agreed within 0.13 meV per atom in nine of ten, but about one magnetic run in fifty ended in another state."}, "notes": ["A learned potential took the relaxation's first steps, and DFT finished it. No distortion of lower symmetry was looked for, except any that an order of spins or orbitals brings, so the crystal may be unstable against one.", "The hull is built from a list of measured and predicted phases of these elements, in the same method. Most of those were relaxed by a learned potential and then loosely by DFT, which in a few left the potential's cell as it was.", "A label such as Ca1 counts that element's sites, in the structure's order.", "The formation energy is relative to fcc Ca, diamond Si and orthorhombic S₈.", "The gap in r²SCAN is typically 20 to 30% too narrow, by our tests."], "values": {"formation_energy_eV_per_atom": -1.733, "energy_above_hull_meV_per_atom": 39, "cohesive_energy_eV_per_atom": 4.68, "band_gap_eV": 3.28, "gap_is_direct": false, "least_direct_gap_eV": 3.37, "density_g_per_cm3": 2.5, "volume_Å3_per_atom": 22.4, "magnetic_order": "none", "dimensions_of_bonding": 3, "is_polar": true, "nearest_neighbours_Å": {"Si–S": 2.11, "Ca–S": 2.83}, "neighbours": {"Ca1 and Ca2": "7 S at 2.83 to 3.06 Å", "Si": "4 S (1 at 2.11, 1 at 2.12 and 2 at 2.13 Å) [SiS₄ tetrahedron, angles 101 to 115°]", "S1 and S2": "1 Si at 2.13 Å and 4 Ca at 2.87 to 3.03 Å", "S3 and S4": "1 Si at 2.11 to 2.12 Å and 3 Ca at 2.83 to 3.06 Å"}, "shortest_distances_of_other_pairs_Å": {"Ca–Si": 3.35, "Ca–Ca": 3.82}, "lowest_mixture_of_other_formulas": [{"formula": "CaS", "space_group": "Fm-3m", "share_of_atoms": 0.571, "formation_energy_eV_per_atom": -2.461, "structure_is_from": "the Materials Project"}, {"formula": "SiS2", "space_group": "Ibam", "share_of_atoms": 0.429, "formation_energy_eV_per_atom": -0.759, "structure_is_from": "the Materials Project"}], "energy_above_that_mixture_meV_per_atom": -1}, "structure": {"cell": {"a": 6.425, "b": 6.667, "c": 7.676, "beta": 107.52}, "sites": [["Ca", "2a", 0.2179, 0, 0.0505], ["Ca", "2a", 0.2568, 0.0138, 0.5641], ["Si", "2a", 0.2361, 0.4623, 0.8053], ["S", "2a", 0.0077, 0.7348, 0.2619], ["S", "2a", 0.0387, 0.7247, 0.752], ["S", "2a", 0.4153, 0.4205, 0.0821], ["S", "2a", 0.4322, 0.4281, 0.629]], "relaxed_in": "r²SCAN", "before_relaxation": {"source": "a calculated one from the Open Quantum Materials Database", "space_group": "P2_1", "cell": {"a": 6.442, "b": 6.661, "c": 7.686, "beta": 107.5}, "sites": [["Ca", "2a", 0.2199, 0, 0.0511], ["Ca", "2a", 0.2557, 0.0153, 0.5645], ["Si", "2a", 0.2367, 0.4632, 0.8053], ["S", "2a", 0.0076, 0.7342, 0.2615], ["S", "2a", 0.0367, 0.7257, 0.7519], ["S", "2a", 0.417, 0.4219, 0.0832], ["S", "2a", 0.432, 0.4285, 0.6273]]}}, "notes_on_the_results": {"notes": ["Through its 7 S, Ca1 shares faces with 2 Ca, edges with 2 Ca and 3 Si, and corners with 8 Ca and 1 Si. Through its 7 S, Ca2 shares faces with 2 Ca, edges with 2 Ca and 2 Si, and corners with 8 Ca and 3 Si. Through its 4 S, Si shares edges with 5 Ca, and corners with 4 Ca.", "The crystal lies 39 meV per atom above another structure of this formula, one from the Materials Project in space group Pnma. That structure has a formation energy of −1.772 eV per atom and 24.7 Å³ per atom, and is listed with 28 atoms in its primitive cell. On its own mesh of k-points, that structure's gap is 3.6 eV in r²SCAN. The Materials Project or the COD lists a sample in that space group.", "No moments survive from a start with parallel spins.", "The band gap is indirect, from Γ to the zone-boundary point k = (0.5, 0, 0). The least direct gap lies at a point near k = (0.42, 0, 0.03). Here k is in the reciprocal axes of the conventional cell."]}, "run_times": {"relaxation_and_ground_state": ["The learned potential PET-MAD, first guess at the structure, which DFT may not use (14 atoms): 12 s on 4 vCPUs (AMD EPYC).", "r²SCAN single point, 2 runs (14 atoms): 21 s (30 k-points, spin-polarised) and 21 s (120 k-points) on 4 vCPUs (AMD EPYC).", "r²SCAN relaxation (14 atoms, 30 k-points, 5 steps): 7 s on 16 vCPUs (AMD EPYC).", "r²SCAN single point with band energies (14 atoms, 30 k-points, bands at 76 k-points): 13 s on 16 vCPUs (AMD EPYC).", "r²SCAN single point with band energies, 2 runs (14 atoms, 30 k-points): 13 s (bands at 10 k-points) and 17 s (bands at 21 k-points) on 4 vCPUs (AMD EPYC).", "Together these used 11 vCPU-minutes."]}}